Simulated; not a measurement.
{"material": "amorphous Si₀.₇La₀.₃O₁.₈₅ on GaN", "family": "amorphous insulators on GaN and silicon carbide", "design": {"channel": "GaN", "host": "Si", "guest": "La", "share": 0.3, "nitrogen": 0}, "what": "one cell of amorphous Si₀.₇La₀.₃O₁.₈₅", "formula": "La12O74Si28", "method": "Quenched from the melt with the learned potential PET-MAD, which also gave the vibrations, and relaxed with its cell in r²SCAN (our DFT code). The gap with vibrations is from one snapshot, so its difference from the gap at rest is noisy. A gap is at Γ. It passes over one filled level for every 20 anions, and up to as many empty ones that are spread over fewer than ten atoms. The optical permittivity is from r²SCAN in VASP.", "check_against_measurements": {"summary": "Barriers for holes were compared with 18 photoemission values from three groups, mostly of simple oxides on GaN. A change of insulator within one group's values was 0.63 eV off, against 1.03 eV for predicting no change, but among the metal oxides alone it was hardly better than predicting no change. Barriers for electrons failed the same check (1.6 eV off, no better than no change), and oxynitrides, the interface's own dipole and the other properties are unchecked.", "properties": {"barrier for holes": {"bar": "missed, with an error in a change of 0.63 eV, where 0.5 was allowed and predicting no change gives 1.03", "least_change_taken_as_resolved": "0.65 eV"}}, "failed": {"barrier for electrons": "an error in a change of 1.63 eV, against a bar of 0.50 and 1.60 for predicting no change"}}, "known_limit": "Against 12 measured cases on GaN and SiC, ten of this method's conduction edges were within about 0.8 eV, as often high as low. MgO's was about 3 eV too low, and that of an oxide of Al and Ti 1.5 eV too high. So a change in the barrier for electrons between insulators was no better than predicting none.", "caveats": ["By our own rule, a cell is partly crystallised if its cations' strongest Bragg peak is over half a perfect crystal's. Glassy ones have 0.15 to 0.4 of it, and some lie between.", "The hybrid's gaps of these glasses can miss those of real films by about 2 eV either way. Silica's is 9.9 eV against a measured 8.9 (Afanas'ev and Stesmans, 2000), and MgO's barriers on GaN are 2.3 eV for holes and 0.1 for electrons, against a measured 1.2 and 2.8 (Supardan and colleagues, 2019)."], "quench_ps": 14.1, "partly_crystallised": false, "density_g_cm3": 3.504, "optical_permittivity_zz": 2.716, "gap_ev": {"r2scan": 4.745, "hse06": 6.228, "dielectric_dependent_pbe0": 8.119, "dielectric_dependent_pbe0_with_vibrations": 7.975}, "cations": {"La": {"anions_around": 6.75, "median_bond_angstrom": 2.517}, "Si": {"anions_around": 4.0, "median_bond_angstrom": 1.624}}, "largest_force_left_ev_angstrom": 0.034, "structure_from_learned_potential": {"lattice_angstrom": [[11.964, 0.0, 0.0], [0.0, 11.964, 0.0], [0.0, 0.0, 11.964]], "sites_fractional": [["O", 0.3061, 0.8108, 0.3864], ["O", 0.4389, 0.2411, 0.5862], ["O", 0.8486, 0.3725, 0.4035], ["O", 0.7697, 0.4715, 0.7967], ["Si", 0.4273, 0.8379, 0.9133], ["Si", 0.8752, 0.9416, 0.8728], ["La", 0.6144, 0.1, 0.9235], ["Si", 0.0897, 0.4768, 0.42], ["O", 0.4655, 0.259, 0.3641], ["O", 0.1835, 0.9505, 0.7523], ["O", 0.4931, 0.7136, 0.919], ["Si", 0.7476, 0.0644, 0.16], ["O", 0.4949, 0.2093, 0.7899], ["O", 0.018, 0.6978, 0.0782], ["O", 0.1457, 0.9165, 0.1174], ["Si", 0.0321, 0.9217, 0.4072], ["La", 0.379, 0.3869, 0.7621], ["O", 0.11, 0.4941, 0.2863], ["O", 0.071, 0.6165, 0.8937], ["La", 0.5089, 0.6935, 0.65], ["O", 0.3235, 0.8299, 0.9987], ["Si", 0.1926, 0.0443, 0.1249], ["O", 0.4306, 0.5202, 0.9968], ["Si", 0.7584, 0.4883, 0.9265], ["O", 0.6928, 0.0414, 0.2813], ["O", 0.3016, 0.2527, 0.8865], ["Si", 0.3413, 0.1323, 0.9331], ["O", 0.0866, 0.131, 0.1427], ["O", 0.7362, 0.3682, 0.9881], ["O", 0.9218, 0.9652, 0.4755], ["O", 0.555, 0.6163, 0.4705], ["O", 0.7295, 0.7264, 0.1288], ["O", 0.6947, 0.9811, 0.0723], ["Si", 0.9456, 0.2784, 0.4107], ["O", 0.2051, 0.4991, 0.4888], ["O", 0.5058, 0.5332, 0.7906], ["O", 0.1217, 0.5597, 0.685], ["O", 0.8829, 0.8632, 0.984], ["O", 0.2272, 0.0937, 0.0028], ["Si", 0.7914, 0.4557, 0.3097], ["Si", 0.997, 0.5847, 0.0087], ["Si", 0.6283, 0.5023, 0.4764], ["O", 0.3416, 0.5754, 0.6438], ["Si", 0.9053, 0.0668, 0.5635], ["O", 0.0153, 0.4194, 0.8162], ["O", 0.6215, 0.9681, 0.4663], ["O", 0.8833, 0.0378, 0.1762], ["O", 0.8245, 0.5864, 0.3046], ["Si", 0.8076, 0.3055, 0.0867], ["O", 0.569, 0.0588, 0.6573], ["Si", 0.2193, 0.5889, 0.5906], ["Si", 0.9897, 0.1034, 0.2312], ["Si", 0.6527, 0.0678, 0.5505], ["O", 0.2556, 0.5643, 0.1333], ["O", 0.103, 0.1627, 0.8055], ["O", 0.6321, 0.1902, 0.4951], ["O", 0.745, 0.8271, 0.3378], ["Si", 0.2439, 0.8293, 0.5033], ["La", 0.3874, 0.2575, 0.1941], ["O", 0.2116, 0.3449, 0.1438], ["Si", 0.5233, 0.273, 0.4817], ["Si", 0.3926, 0.5477, 0.1279], ["O", 0.0524, 0.019, 0.3153], ["La", 0.8932, 0.4753, 0.6569], ["O", 0.8014, 0.3913, 0.1922], ["O", 0.6578, 0.4654, 0.3451], ["O", 0.5422, 0.8671, 0.2815], ["Si", 0.3202, 0.9512, 0.7242], ["O", 0.4338, 0.4424, 0.1979], ["O", 0.6686, 0.7096, 0.7755], ["O", 0.3517, 0.0684, 0.6597], ["Si", 0.7743, 0.7528, 0.7019], ["La", 0.8619, 0.7023, 0.4687], ["O", 0.0613, 0.3425, 0.4364], ["O", 0.8779, 0.6683, 0.6743], ["La", 0.1028, 0.2817, 0.9561], ["O", 0.2968, 0.0529, 0.2083], ["O", 0.3261, 0.8736, 0.6009], ["O", 0.5576, 0.3981, 0.5251], ["O", 0.9275, 0.2695, 0.0468], ["Si", 0.4622, 0.1422, 0.678], ["La", 0.8908, 0.8113, 0.1793], ["Si", 0.1136, 0.5109, 0.8116], ["La", 0.6161, 0.6697, 0.2673], ["La", 0.1282, 0.8206, 0.9554], ["Si", 0.1625, 0.4684, 0.1636], ["O", 0.793, 0.0456, 0.8731], ["O", 0.7279, 0.1928, 0.1152], ["O", 0.4445, 0.1511, 0.0219], ["O", 0.0098, 0.9668, 0.8587], ["La", 0.3563, 0.8524, 0.2144], ["O", 0.777, 0.0615, 0.602], ["O", 0.6487, 0.5677, 0.962], ["Si", 0.0792, 0.0412, 0.7642], ["O", 0.7197, 0.7854, 0.5838], ["O", 0.1881, 0.7126, 0.5473], ["O", 0.9249, 0.1911, 0.5117], ["O", 0.139, 0.9159, 0.4879], ["O", 0.8673, 0.5555, 0.9813], ["La", 0.6888, 0.7922, 0.9617], ["O", 0.5345, 0.9158, 0.938], ["O", 0.9948, 0.0422, 0.659], ["O", 0.4457, 0.6669, 0.1677], ["O", 0.9449, 0.2126, 0.2934], ["Si", 0.6498, 0.925, 0.3408], ["O", 0.9961, 0.8056, 0.3517], ["O", 0.2267, 0.4575, 0.8556], ["Si", 0.5198, 0.5798, 0.915], ["O", 0.362, 0.0227, 0.8541], ["O", 0.0604, 0.4806, 0.0696], ["O", 0.3869, 0.8376, 0.7818], ["O", 0.8285, 0.8547, 0.7775], ["O", 0.7422, 0.5285, 0.541], ["O", 0.9921, 0.5483, 0.4774]]}, "structure_after_r2scan": {"lattice_angstrom": [[11.939, -0.148, 0.022], [-0.148, 11.762, -0.053], [0.022, -0.053, 12.278]], "sites_fractional": [["O", 0.2887, 0.8087, 0.3643], ["O", 0.4384, 0.2304, 0.5944], ["O", 0.846, 0.3683, 0.3949], ["O", 0.7754, 0.4571, 0.8], ["Si", 0.4009, 0.9097, 0.8979], ["Si", 0.8754, 0.9348, 0.8726], ["La", 0.6315, 0.1199, 0.9317], ["Si", 0.0904, 0.4774, 0.4141], ["O", 0.4532, 0.2589, 0.3752], ["O", 0.1678, 0.9498, 0.7333], ["O", 0.5038, 0.6949, 0.8766], ["Si", 0.7464, 0.0531, 0.1607], ["O", 0.5062, 0.1977, 0.7935], ["O", 0.0197, 0.7021, 0.0707], ["O", 0.1612, 0.9331, 0.1072], ["Si", 0.0184, 0.915, 0.4099], ["La", 0.3735, 0.3793, 0.751], ["O", 0.1163, 0.5142, 0.287], ["O", 0.0725, 0.6167, 0.8904], ["La", 0.5408, 0.6774, 0.6761], ["O", 0.3287, 0.8381, 0.9864], ["Si", 0.1964, 0.0636, 0.1377], ["O", 0.4285, 0.5202, 0.9932], ["Si", 0.7609, 0.4776, 0.9264], ["O", 0.6958, 0.0321, 0.2812], ["O", 0.3181, 0.2696, 0.8964], ["Si", 0.3526, 0.1589, 0.96], ["O", 0.0819, 0.1342, 0.1584], ["O", 0.7412, 0.353, 0.987], ["O", 0.9201, 0.969, 0.4859], ["O", 0.5678, 0.6156, 0.4707], ["O", 0.7118, 0.7176, 0.1321], ["O", 0.6802, 0.9781, 0.0736], ["Si", 0.9412, 0.2744, 0.4033], ["O", 0.2041, 0.4876, 0.4889], ["O", 0.5193, 0.4977, 0.7912], ["O", 0.1284, 0.5584, 0.6821], ["O", 0.8665, 0.8488, 0.9744], ["O", 0.2393, 0.1445, 0.0376], ["Si", 0.7871, 0.4504, 0.3061], ["Si", 0.0005, 0.5847, 0.004], ["Si", 0.6288, 0.4951, 0.4766], ["O", 0.3486, 0.5642, 0.642], ["Si", 0.9029, 0.0749, 0.5692], ["O", 0.0168, 0.4178, 0.8109], ["O", 0.6292, 0.9608, 0.4662], ["O", 0.8812, 0.0188, 0.1713], ["O", 0.8194, 0.5842, 0.3016], ["Si", 0.8146, 0.3019, 0.0881], ["O", 0.5599, 0.0443, 0.6466], ["Si", 0.2278, 0.5793, 0.588], ["Si", 0.9817, 0.0901, 0.2348], ["Si", 0.6499, 0.0646, 0.5489], ["O", 0.2595, 0.5817, 0.1302], ["O", 0.1185, 0.1637, 0.8153], ["O", 0.6253, 0.1868, 0.4938], ["O", 0.7359, 0.8132, 0.3398], ["Si", 0.2368, 0.8214, 0.4826], ["La", 0.39, 0.279, 0.2052], ["O", 0.2179, 0.3607, 0.1525], ["Si", 0.5157, 0.2676, 0.4881], ["Si", 0.3958, 0.5655, 0.1162], ["O", 0.045, 0.0073, 0.3163], ["La", 0.8956, 0.4662, 0.6596], ["O", 0.7983, 0.3906, 0.1886], ["O", 0.6552, 0.4534, 0.3485], ["O", 0.535, 0.8642, 0.288], ["Si", 0.2971, 0.942, 0.6897], ["O", 0.4455, 0.4766, 0.2014], ["O", 0.7056, 0.7035, 0.7977], ["O", 0.345, 0.0701, 0.6881], ["Si", 0.7953, 0.7508, 0.7103], ["La", 0.847, 0.6914, 0.4713], ["O", 0.0614, 0.3391, 0.4077], ["O", 0.8903, 0.6635, 0.6678], ["La", 0.1108, 0.2927, 0.9591], ["O", 0.299, 0.066, 0.2214], ["O", 0.3189, 0.8851, 0.572], ["O", 0.5494, 0.3962, 0.5283], ["O", 0.9367, 0.2739, 0.0505], ["Si", 0.466, 0.133, 0.6854], ["La", 0.8768, 0.7851, 0.1794], ["Si", 0.1161, 0.5124, 0.8064], ["La", 0.5968, 0.6565, 0.2691], ["La", 0.1325, 0.8259, 0.9548], ["Si", 0.1661, 0.4843, 0.1666], ["O", 0.7928, 0.0393, 0.8757], ["O", 0.7389, 0.1848, 0.1189], ["O", 0.461, 0.1767, 0.0383], ["O", 0.0113, 0.9735, 0.8675], ["La", 0.3583, 0.8645, 0.2046], ["O", 0.7728, 0.0711, 0.6033], ["O", 0.6488, 0.5498, 0.9619], ["Si", 0.0744, 0.0471, 0.7679], ["O", 0.7162, 0.7713, 0.6045], ["O", 0.2026, 0.7025, 0.5394], ["O", 0.9271, 0.1992, 0.5132], ["O", 0.1266, 0.9004, 0.4843], ["O", 0.8713, 0.5458, 0.9826], ["La", 0.6605, 0.791, 0.9696], ["O", 0.533, 0.933, 0.9101], ["O", 0.9862, 0.0637, 0.6699], ["O", 0.4522, 0.6906, 0.1415], ["O", 0.9243, 0.1928, 0.2981], ["Si", 0.6482, 0.9166, 0.3427], ["O", 0.9736, 0.799, 0.3556], ["O", 0.2271, 0.4597, 0.8518], ["Si", 0.5234, 0.5643, 0.9071], ["O", 0.3483, 0.0369, 0.8986], ["O", 0.0662, 0.4873, 0.0715], ["O", 0.3656, 0.8622, 0.7741], ["O", 0.8584, 0.8645, 0.7581], ["O", 0.7428, 0.5141, 0.5436], ["O", 0.9914, 0.5418, 0.4752]]}, "run_times": ["r²SCAN and HSE06 on the channel's crystal in our DFT code (4 atoms): 11 s on 16 vCPUs (Intel Xeon).", "melt, quench and vibrations of the glass with PET-MAD, 6 runs (114 atoms): 1,766 to 1,977 s each on 4 vCPUs (AMD EPYC).", "r²SCAN relaxation of the glass in our DFT code, 6 runs (114 atoms): 134 to 541 s each on 16 vCPUs (AMD EPYC, Intel Xeon).", "levels of the glass in our DFT code, once with HSE06 and twice with dielectric-dependent PBE0, 6 runs (114 atoms): 305 to 503 s each on 16 vCPUs (AMD EPYC, Intel Xeon).", "melt and quench of the insulator on the channel with PET-MAD, 10 runs (291 atoms): 707 to 1,749 s each on 16 vCPUs (AMD EPYC, Intel Xeon).", "r²SCAN relaxation of the stack in our DFT code, 10 runs (381 atoms): 440 to 831 s each on 16 vCPUs (AMD EPYC, Intel Xeon)."]}